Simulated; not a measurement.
{"step": "CH3NCH* → CH2NCH* + H*", "face": "CsCl-type RuSi(110)", "about": "Part of a network of reactions for the thermal atomic layer deposition of RuSi on itself. The slab was cut from the crystal at rev-vdW-DF2's lattice (a = 2.931 Å), and is 6.3 Å thick, with its lowest 50% of atoms held and Ru and Si outermost. In rev-vdW-DF2 it had the lowest surface energy of 8 endings of 5 low-index faces that aren't polar, each in its smallest cell, at chemical potentials midway between those of the film's equilibria with its two neighbouring solids. In rev-vdW-DF2's tests of this slab with Cl, CO and an adatom, a finer k-mesh than the energies' moved an energy of adsorption by up to 0.03 eV (1.5%), a wider cell (where the site was the same) by 0.02 eV (1.1%), and more held layers by 0.04 eV (2.2%), where the percentages are of those energies' mean size. The film is taken to be this form of the crystal, though it may grow in another, or be amorphous.", "method": "Plane-wave PAW DFT in our DFT code. rev-vdW-DF2 made the structures and vibrations, from starts that learned potentials proposed, and r²SCAN+rVV10, optB88-vdW and RPBE are single points on those structures. optB88-vdW is close kin to rev-vdW-DF2, so their agreement shows little, and RPBE has no dispersion, so it binds large fragments too weakly. A star marks what is adsorbed. Each fragment is alone in its cell on a clean face, where a film that grows is crowded and rough. Energies are electronic, with no zero-point energy unless they say so. The slab is Ru32Si32, with its lowest 32 atoms held, in a cell of 0.97 nm² by 22.5 Å, with a dipole correction. Its k-mesh is 2×2 shifted for structures and 3×3 for energies, which are extrapolated from a Gaussian smearing of 0.2 eV. Each energy had a search for lower electronic states. rev-vdW-DF2's also tested for a magnet, and the other methods have spin only where it found one. Wavenumbers are with the slab held still, so by the reduced mass the stretch of a bond to one of its atoms is too low, by up to about half where that atom is much the lighter. Reactants and products are each at their lowest found, and apart, from runs that aren't among those timed here. Atoms count as bonded within 1.22 times the sum of their covalent radii plus 0.1 Å, and hollows of different stacking aren't told apart.", "search": "The learned potential PET-MAD began 18 scans and 40 guesses with the bonds half made, and refined the lowest, which it also tried at 24 other places. Another learned potential climbed from 32 copies of the lowest tops. DFT tried 4 of the lowest paths, and a lower one may exist. Moves between sites and conformers are taken to be faster than the step. One calculator jumped between all these structures, which is the likely cause of any warning on its trajectory's energy.", "known_errors": ["Against 15 barriers of small molecules on Ru, Rh, Ir and NiAl, derived from measurements (three are those of functionals that match molecular beams, one of them RPBE), the mean absolute error was 0.41 eV (46% of the mean size) in rev-vdW-DF2, 0.50 (55%) in r²SCAN+rVV10, 0.35 (39%) in optB88-vdW and 0.16 (18%) in RPBE. On average rev-vdW-DF2 put the 7 from the gas 0.56 eV (77%) too low, the 5 splittings on the surface 0.29 eV (31%) too low and the 3 recombinations 0.28 eV (22%) too high. In rev-vdW-DF2, 29 differences between them of over 0.2 eV (0.87 on average) were 58% off, and 86% had the right sign. So rev-vdW-DF2 missed our pass mark (0.2 eV and 25%, with differences under 50% off and 85% right in sign). RPBE met it. Trends between faces are barely tested. No measured case had a halogen, a precursor or a large ligand, or was on Mo or a silicide.", "A random 162 steps were searched again on PET-MAD alone, about three times as hard and from another seed. In rev-vdW-DF2 its top was over 0.1 eV lower (about 14% of a typical barrier) in 24, and that much higher in 11. Only 10 of the lower ones were converged saddles that lead to the products, and those were at most 0.5 eV lower.", "As a test of the program alone, VASP made r²SCAN+rVV10 single points on the same structures for 1099 steps of smaller fragments without spin. Its barriers differed from our DFT code's by a mean 0.004 eV (0.6% of their mean size), and by at most 0.03."], "outcome": "The top is a saddle that was converged on DFT's forces, with a negative curvature along its mode. DFT relaxations from its two sides gave the structures before and after it. Those could stop at 0.05 eV/Å, so either may be a shelf and no true minimum.", "top_above_the_reactants_eV": {"rev-vdW-DF2": 1.23, "r²SCAN+rVV10": 1.16, "optB88-vdW": 1.33, "RPBE": 1.67, "range": "0.51 eV, 38% of their mean size (0.17 eV without RPBE)"}, "reaction_energy_eV": {"rev-vdW-DF2": 0.7, "r²SCAN+rVV10": 0.64, "optB88-vdW": 0.73, "RPBE": 0.88, "range": "0.24 eV, 33% of their mean size (0.09 eV without RPBE)", "signs": "agree"}, "rates": {"about": "By transition-state theory, at kT/h over the highest in free energy of the top and the two sides, with no tunnelling, diffusion or count of equivalent paths. Where two fragments meet, a constant is per site, and is to be multiplied by both coverages. The adsorbate's atoms vibrate harmonically on a rigid slab, with imaginary modes and those under 50 cm⁻¹ raised to that, which understates the entropy of what is loosely bound.", "°C": [200, 300, 400], "forward": {"rev-vdW-DF2_zero_point_change_to_the_top_eV": -0.12, "rev-vdW-DF2_prefactor_over_the_top_at_300_°C_per_s": "4.5e+11", "log10_rate_constant_per_s": {"rev-vdW-DF2": [-0.2, 1.9, 3.4], "r²SCAN+rVV10": [0.6, 2.5, 3.9], "optB88-vdW": [-1.2, 1.1, 2.6], "RPBE": [-4.8, -1.9, 0.1], "range": [5.4, 4.4, 3.8], "range_without_RPBE": [1.8, 1.4, 1.3]}}, "backward": {"rev-vdW-DF2_zero_point_change_to_the_top_eV": 0.01, "rev-vdW-DF2_prefactor_over_the_top_at_300_°C_per_s": "1.2e+12", "log10_rate_constant_per_s": {"rev-vdW-DF2": [6.3, 7.3, 8.0], "r²SCAN+rVV10": [6.5, 7.4, 8.1], "optB88-vdW": [5.6, 6.7, 7.5], "RPBE": [3.6, 5.1, 6.1], "range": [2.9, 2.3, 2.0], "range_without_RPBE": [0.9, 0.7, 0.6]}}}, "in_rev-vdW-DF2": {"apart": {"CH3NCH*": "C to 1 Ru; N to 1 Ru", "CH2NCH*": "C to 1 Ru and 1 Si; N to 1 Ru", "H*": "H to 1 Ru"}, "along_the_path": {"before": {"eV_against_the_top_on_the_structures_mesh": -0.95, "parting_C4–H7_Å": 1.1, "bonded": "C to 1 Ru and 1 Si; N to 1 Ru and 1 Si"}, "top": {"eV_against_the_top_on_the_structures_mesh": 0.0, "parting_C4–H7_Å": 1.55, "bonded": "C to 1 Ru and 1 Si; N to 1 Ru and 1 Si; C to 1 Ru; H to 1 Ru"}, "after": {"eV_against_the_top_on_the_structures_mesh": -0.27, "parting_C4–H7_Å": 2.31, "bonded": "C to 1 Ru and 1 Si; N to 1 Ru and 1 Si; C to 1 Ru; H to 1 Ru"}}, "at_the_top": {"bonds_to_the_slab_Å": {"C1–Si(s)": [1.92], "C1–Ru(s)": [2.18], "N3–Si(s)": [1.85], "N3–Ru(s)": [2.16], "C4–Ru(s)": [2.3], "H7–Ru(s)": [1.64]}, "own_bonds_Å": {"C1–H2": 1.09, "C1–N3": 1.39, "N3–C4": 1.46, "C4–H5": 1.1, "C4–H6": 1.1}, "bader_charge_e": -1.35, "bader_charges_e": {"C1": -0.34, "H2": 0.07, "N3": -1.36, "C4": 0.19, "H5": 0.04, "H6": 0.05, "H7": -0.01}, "work_function_eV": {"clean": 5.14, "with_it": 4.36}, "d_band_centre_of_the_bonded_atoms_when_clean_eV": -1.33, "largest_move_of_a_slab_atom_Å": 0.33, "wavenumbers_cm-1": "757i 222 304 344 359 397 494 531 615 719 815 962 1103 1145 1216 1243 1410 1936 2956 3025 3056", "structure_Å": "C1 0.00 0.00 1.51; H2 0.52 0.01 2.47; N3 -0.82 -1.09 1.23; C4 -0.95 -2.34 1.98; H5 -0.15 -2.40 2.74; H6 -1.94 -2.40 2.44; H7 -0.69 -3.83 1.63; Si(s) -0.17 1.39 0.20; Ru(s) 0.88 -1.16 -0.11; Si(s) -2.05 -0.85 -0.12; Ru(s) -0.85 -3.54 0.02"}}, "run_times": ["a search for a fragment's poses with the learned potential PET-MAD (71 atoms): 319 s on 16 vCPUs (Intel Xeon).", "a search for a step's saddles with the learned potential PET-MAD (71 atoms): 1,056 s on 16 vCPUs (Intel Xeon).", "rev-vdW-DF2 search for a saddle and its ends in our DFT code, with the learned potential PET-MAD choosing the steps, 2 runs (71 atoms): 779 to 2,756 s each on 16 vCPUs (Intel Xeon).", "rev-vdW-DF2 relaxation of a slab in our DFT code (64 atoms): 22 s on 16 vCPUs (AMD EPYC).", "rev-vdW-DF2 single point on a slab in our DFT code, with a search for lower electronic states, 3 runs (64 to 71 atoms): 13 to 137 s each on 16 vCPUs (AMD EPYC).", "r²SCAN+rVV10 single point on a slab in our DFT code, with a search for lower electronic states, 2 runs (64 to 71 atoms): 57 to 101 s each on 16 vCPUs (AMD EPYC).", "optB88-vdW single point on a slab in our DFT code, with a search for lower electronic states, 2 runs (64 to 71 atoms): 25 to 32 s each on 16 vCPUs (AMD EPYC).", "RPBE single point on a slab in our DFT code, with a search for lower electronic states, 2 runs (64 to 71 atoms): 15 to 33 s each on 16 vCPUs (AMD EPYC, Intel Xeon).", "searches for saddles and their ends with a learned potential, and not DFT (71 atoms): 17 s on one shared H100.", "rev-vdW-DF2 force constants of an adsorbate by finite differences in our DFT code, 2 runs (71 atoms): 246 to 296 s each on 16 vCPUs (AMD EPYC, Intel Xeon)."]}